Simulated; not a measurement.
{"formula": "Cs4PaO5", "space_group": "I4", "property": "plasma frequency and Fermi velocity", "method": {"name": "r²SCAN+rVV10", "program": "The DFT code and BoltzTraP2 26.3.1", "known_error": "In our tests on 28 metals, its plasma frequencies missed the measured ones by 13% in the median and were mostly too high, most of all in the magnets Fe and FeSn, at 1.7 and 2.6 times the measured."}, "notes": ["BoltzTraP2 interpolated the bands from 352 irreducible k-points. The sums over the Fermi surface are at 300 K, without spin–orbit coupling. The plasma frequency is Drude's, unscreened. All electrons are taken to have one mean free path λ, which isn't calculated. Correlations that make electrons heavier are left out.", "In reality an actinide's 5f bands are much changed by spin–orbit coupling and by correlation, which are left out, so these figures are only a rough guide wherever those bands reach the Fermi level.", "These are the figures of the magnetic order that is given, and can change much with that order.", "The remaining notes are on the crystal's structure and ground state.", "Few compounds of Pa have been made, so a missing competing phase is likelier than usual.", "The ground state's two gaps alone don't show whether spin–orbit coupling has inverted the bands.", "Without a U, r²SCAN+rVV10 can turn an insulating oxide or halide with moments into a metal.", "r²SCAN+rVV10 can give a metal moments that are too large, or that the real one lacks, and can choose the wrong order."], "caution": "The crystal's structure or ground state is in some doubt; see the notes after the results.", "values": {"plasma_frequency_eV": 0.69, "rms_fermi_velocity_1e5_m_per_s": 0.78, "resistivity_times_mean_free_path_1e-16_ohm_m2": 89.5, "lowest_plasma_frequency_eV": 0.43, "highest_plasma_frequency_eV": 0.79, "resistivity_times_mean_free_path_along_best_axis_1e-16_ohm_m2": 73.2, "resistivity_times_mean_free_path_along_worst_axis_1e-16_ohm_m2": 161, "spin_polarisation_of_current_percent": -100}, "structure": {"cell": {"a": 9.022, "c": 5.859}, "sites": [["Cs", "8c", 0.0919, 0.3046, 0], ["Pa", "2a", 0, 0, 0.4731], ["O", "2a", 0, 0, 0.1108], ["O", "8c", 0.0784, 0.216, 0.5055]], "relaxed_in": "r²SCAN+rVV10", "starting_structure": "a calculated one from the Alexandria database"}, "ground_state": {"method": "r²SCAN+rVV10", "program": "dft", "energy_above_hull_meV_per_atom": 38, "magnetic_order": "ferromagnetic", "kind_of_order_is_decided_in_this_method": false}, "notes_on_the_results": {"notes": ["The plasma frequency is 0.79 eV in the ab plane and 0.43 along c, with a root mean square of 0.69.", "The resistivity times λ is 73.2 × 10⁻¹⁶ Ω m² in the ab plane and 161 along c, with a harmonic mean of 89.5.", "The mean plasma frequency is 0.00 eV for the majority spin and 0.69 eV for the minority spin, which add in squares. In these sums the two spins have 0.00 and 0.72 states per eV and atom. With one relaxation time, the current's spin polarisation is 100%, in favour of the minority spin.", "The remaining notes are on the crystal's structure and ground state.", "Another structure of this formula, one built by analogy with a form of K₄UO₅, in space group P-1, lies 33 meV per atom below the crystal.", "The magnetic order is undecided, since the lowest states are too close to rank with confidence."]}, "run_times": {"this_property": ["r²SCAN+rVV10 single point with band energies, 4 runs (10 atoms, 360 k-points, spin-polarised): from 26 s (bands at 352 k-points) to 93 s (bands at 320 k-points) on 16 vCPUs, summing to 3.5 min.", "BoltzTraP2, band interpolation and Boltzmann transport, 3 runs (10 atoms, 4 bands): from 2 s (125 irreducible k-points) to 3 s (352 irreducible k-points) on 4 vCPUs (Intel Xeon), summing to 8 s.", "Together these used 56 vCPU-minutes."]}}